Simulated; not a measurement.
{"film": "amorphous Ga–Zn oxide (Ga:Zn = 2:1)", "defect": "one added H", "method": "Plane-wave PAW DFT in VASP 6.6.1, with the potentials In_d, Ga_d_GW, Zn, O and H, at 450 eV, in a periodic amorphous cell of about 72 metal atoms, made self-consistent at the one k-point (¼, ¼, ¼). Each run begins with a rough one in PBEsol, which in a charged cell gives a BRMIX warning, as it starts from neutral atoms. Every run is a single point at a structure that r²SCAN relaxed in our DFT code, in a cell that a learned potential had quenched. A defect's structure is a minimum from a search about one site. It needn't be the lowest there, nor its charge the stable one. The cell has one defect for about 100 O, and a uniform background cancels any charge. Its O are matched to the perfect film's by the least movement, which also names any vacant site, and a distance from the defect is from the nearest of that site and its H. The O K edge is the absorption of X-rays by one O's 1s electron, in the dipole approximation, as the mean of three polarisations. The cell is made self-consistent, without spin, with a whole 1s electron or half of one taken from that O and from the cell, in the meta-GGA r²SCAN or LAK. With that density held, the empty levels are found at four special k-points. A line's energy is its level, plus the cost in total energy of the whole hole in the same functional, plus one constant for each method, which puts crystalline ZnO's highest peak at 537.6 eV, the median of seven published spectra, which span 1.1 eV. Lines are Gaussians, 1 eV wide at half height, and there are no vibrations or excitations of a second electron. Everything is for 528 to 548 eV. The edge is where the cross-section first reaches 0.25 Mb, the mean energy is weighted by it, and a peak is a maximum that stands out by 3% of the highest. An initial-state shift is the depth of r²SCAN's 1s level with no hole, less the mean in the perfect cell. For that, the levels of the half of the atoms that lie furthest from the defect are aligned with the perfect cell's. The O is the hydroxyl's, or at a vacancy the one within 4 Å whose level the vacancy changes most, up or down. It's compared with the O at the same site of the perfect film. A film's spectrum would be the mean over all its O. The initial-state shifts aren't corrected for the charged defect's periodic images or background. In, Ga and Zn count as bonded to O within 2.65, 2.35 and 2.5 Å, and to H within 2.45, 2.2 and 2.25, and H to O within 1.3.", "film's_making": "The film is modelled by 8 cubic, periodic and stoichiometric cells of 168 atoms, with no surface and no hydrogen of their own. A learned potential cooled each from a melt, at 10 K/ps from 1,900 to 700 K, at no pressure. r²SCAN relaxed the cells to zero pressure, though a cube keeps a shear stress of about 1 GPa, and aged them: it put a vacancy (neutral, and +2) or a proton at each O, or a hydride beside each metal atom, relaxed, undid that and relaxed again, and kept any form that was over 0.04 eV lower with no O–O or metal–metal bond. A wider search can still find lower ones. A sputtered or ALD film isn't made so, and its structure may differ.", "known_errors": "At three sites in r²SCAN with a whole hole, a 3×3×3 mesh in place of the four k-points changed the cross-section by 1% on average, and moved the edge and peaks by at most 0.1 eV, though a faint peak can come or go. No larger cell was tried, and no second code has repeated a spectrum.", "lab_check": "Six measured peaks of crystalline β-Ga₂O₃, In₂O₃ and Mg(OH)₂ were compared with our nearest ones. On the scale that we had fixed beforehand, from the highest peaks of ZnO and MgO, r²SCAN's with a whole hole were 1.0 eV off on average, or 30% of the peaks' spacing, which misses our bar of 15%. That matched different peaks of MgO, so after seeing the spectra we set the scale here on ZnO alone. On it the miss is 0.5 eV (15%) with a whole hole in either functional, which is no fresh test. Half a hole does as well on the oxides, but gives no separate first peak in the hydroxide. The heights weren't checked, and we found no measured spectrum of a film like these or of a defect.", "series": "O K edges: added H atoms in amorphous Ga–Zn oxide (Ga:Zn = 2:1)", "cell": {"name": "cell 3, site 101", "atoms_with_no_defect": "Ga48 Zn24 O96", "side_Å": 12.69, "film's_density_g/cm³": 5.08}, "charge": "+1", "hydrogen_is": "a hydroxyl", "atoms_within_4_Å_of_the_defect_or_described_below,_by_their_numbers_in_this_cell,_xyz_in_Å": "H 168: 0.00 0.00 0.00; O 79: 0.35 0.82 -0.43; O 95: -1.16 -1.31 0.32; Ga 34: 2.14 0.41 -1.01; Ga 31: -1.16 1.59 -1.37; O 72: -0.58 0.60 2.34; O 121: 2.17 -1.34 -0.55; Ga 7: -1.74 -1.43 -1.37; O 98: -1.97 2.06 0.39; Ga 2: -0.57 2.31 1.63; Ga 18: 0.68 -0.69 2.73; O 73: -0.27 -1.52 -2.53; O 101: -2.48 0.23 -1.79; Zn 55: -2.46 0.49 1.87; O 162: 2.28 0.00 2.26; Ga 5: -1.33 -2.73 1.39; O 78: -0.34 1.30 -3.11; O 86: -0.06 -2.41 2.68; O 119: 0.43 3.53 0.72; O 128: 3.27 1.77 -0.16; O 166: 2.40 0.99 -2.69; Ga 15: -0.34 -0.33 -3.94", "about_this_form": ["The film doesn't go back once this defect is undone, so its changes include a lasting rearrangement."], "O": "atom 79", "is": "a hydroxyl's O", "neighbours_(and_how_many_O_each_metal_has)": "Ga at 1.92 Å (4 O), Ga at 1.94 Å (5 O); H at 0.990 Å", "from_the_defect_Å": 0.99, "in_the_perfect_film": "Ga at 1.85 Å (5 O), Ga at 1.86 Å (4 O), Zn at 2.05 Å (5 O)", "moved_from_there_Å": 0.41, "initial-state_shift_in_r²SCAN_eV": 0.87, "of_which_the_change_from_the_perfect_film_eV": 1.12, "absorption_in_the_perfect_film": {"cross-section_in_Mb_at_every_0.5_eV_from_528_eV": {"r²SCAN, whole hole": "0.00 0.00 0.00 0.00 0.00 0.00 0.01 0.04 0.11 0.26 0.53 0.78 0.92 1.01 0.98 0.87 0.88 0.92 0.95 1.00 0.97 0.86 0.70 0.58 0.51 0.47 0.47 0.48 0.47 0.39 0.32 0.31 0.35 0.36 0.36 0.37 0.36 0.33 0.32 0.36 0.37", "r²SCAN, half a hole": "0.00 0.00 0.00 0.00 0.00 0.01 0.03 0.06 0.13 0.25 0.41 0.56 0.75 0.90 0.86 0.87 0.98 1.04 1.14 1.24 1.23 1.10 0.92 0.77 0.68 0.66 0.68 0.69 0.59 0.45 0.39 0.44 0.47 0.47 0.46 0.44 0.38 0.36 0.39 0.41 0.40", "LAK, whole hole": "0.00 0.00 0.00 0.00 0.00 0.00 0.01 0.04 0.11 0.28 0.55 0.77 0.87 0.96 0.97 0.88 0.86 0.89 0.92 0.95 0.93 0.84 0.68 0.56 0.49 0.45 0.45 0.46 0.44 0.37 0.31 0.31 0.34 0.35 0.35 0.36 0.35 0.32 0.33 0.36 0.36"}, "peaks_in_eV_(and_Mb)": {"r²SCAN, whole hole": "534.6 (1.02), 537.6 (1.00), 545.4 (0.37)", "r²SCAN, half a hole": "534.6 (0.91), 537.7 (1.25), 544.0 (0.47)", "LAK, whole hole": "534.8 (0.99), 537.6 (0.95), 545.4 (0.36)"}, "edge_eV": {"r²SCAN, whole hole": 532.48, "r²SCAN, half a hole": 532.51, "LAK, whole hole": 532.43}, "mean_energy_eV": {"r²SCAN, whole hole": 538.66, "r²SCAN, half a hole": 539.09, "LAK, whole hole": 538.64}}, "absorption_with_the_defect": {"cross-section_in_Mb_at_every_0.5_eV_from_528_eV": {"r²SCAN, whole hole": "0.00 0.00 0.00 0.00 0.00 0.00 0.00 0.00 0.00 0.00 0.01 0.05 0.16 0.38 0.61 0.78 0.96 1.01 0.94 1.03 1.25 1.48 1.53 1.35 1.21 1.08 0.90 0.68 0.50 0.40 0.38 0.37 0.33 0.29 0.26 0.24 0.25 0.28 0.32 0.35 0.36", "r²SCAN, half a hole": "0.00 0.00 0.00 0.00 0.00 0.00 0.00 0.00 0.00 0.01 0.03 0.07 0.17 0.29 0.42 0.59 0.70 0.69 0.69 0.78 0.84 1.01 1.24 1.34 1.50 1.71 1.66 1.30 0.94 0.76 0.69 0.61 0.50 0.40 0.35 0.32 0.33 0.36 0.38 0.39 0.39", "LAK, whole hole": "0.00 0.00 0.00 0.00 0.00 0.00 0.00 0.00 0.00 0.00 0.01 0.04 0.14 0.34 0.56 0.73 0.92 1.04 1.02 1.06 1.21 1.40 1.48 1.33 1.19 1.07 0.89 0.69 0.51 0.40 0.37 0.35 0.32 0.28 0.25 0.24 0.25 0.26 0.31 0.34 0.36"}, "peaks_in_eV_(and_Mb)": {"r²SCAN, whole hole": "536.3 (1.01), 538.8 (1.54)", "r²SCAN, half a hole": "540.7 (1.74)", "LAK, whole hole": "538.9 (1.49)"}, "edge_eV": {"r²SCAN, whole hole": 534.24, "r²SCAN, half a hole": 534.36, "LAK, whole hole": 534.3}, "mean_energy_eV": {"r²SCAN, whole hole": 539.6, "r²SCAN, half a hole": 540.42, "LAK, whole hole": 539.62}}, "change_from_the_perfect_film_eV": {"edge": {"r²SCAN, whole hole": 1.76, "r²SCAN, half a hole": 1.85, "LAK, whole hole": 1.87}, "mean energy": {"r²SCAN, whole hole": 0.94, "r²SCAN, half a hole": 1.33, "LAK, whole hole": 0.98}}, "run_times": ["r²SCAN ground state, with core levels and field gradients, in VASP, 2 runs (168 to 169 atoms): 660 to 758 s each on 16 vCPUs (AMD EPYC, Intel Xeon).", "r²SCAN single point with a core hole, and its absorption at that density, in VASP, 2 runs (168 to 169 atoms): 1,623 to 2,069 s each on 16 vCPUs (AMD EPYC, Intel Xeon).", "r²SCAN single point with half a core hole, and its absorption at that density, in VASP, 2 runs (168 to 169 atoms): 1,733 to 1,777 s each on 16 vCPUs (Intel Xeon).", "LAK single point with a core hole, and its absorption at that density, in VASP, 2 runs (168 to 169 atoms): 1,284 to 1,605 s each on 16 vCPUs (AMD EPYC, Intel Xeon).", "LAK ground state, with core levels and field gradients, in VASP, 2 runs (168 to 169 atoms): 624 to 812 s each on 16 vCPUs (AMD EPYC)."]}